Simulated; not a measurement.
{"formula": "YMn3Ge2", "space_group": "P6_3/mmc", "property": "magnetocrystalline anisotropy and orbital moments", "method": {"name": "r²SCAN with spin–orbit coupling, in the projected form, by second variation, summed by tetrahedra", "program": "dft", "known_error": "On 20 ferromagnetic metals in our tests, given their measured structures and orders, it had the measured easy direction for 16 and the anisotropy constant within a factor of two for 10, but another order can reverse its sign. r²SCAN has no unique form for spins that can tilt. On 60 random magnets with small cells, in the DFT code but with smearing, older PAW data and coarser k-meshes, the spin–orbit part in its multicollinear form, which we trust less, differed from the projected form's by a median of 21%, and had the other sign for 6. In the projected form, second variation came within 10% of self-consistent runs for 56 of the 58 of those that had both."}, "notes": ["These values belong to the calculated collinear order, which may well not be the real one, and another order would have others.", "The anisotropy field is 2K/M, the magnetic hardness is √(K/μ₀M²), and the bound on the energy product is for a coercivity as large as that field.", "The anisotropy is for 0 K, and includes the dipolar energy. We haven't tested the orbital moments against measurements.", "The remaining notes are on the crystal's structure and ground state.", "r²SCAN can give a metal moments that are too large, or that the real one lacks, and can choose the wrong order.", "r²SCAN's large moments on Mn made several metals' volumes over 5% too large in our tests."], "values": {"anisotropy_constant_MJ_per_m3": 0.54, "anisotropy_energy_meV_per_magnetic_atom": 0.12, "easy_axis": "c", "direction_is_clear_of_the_k_point_error": true, "anisotropy_field_T": 4.3, "magnetic_hardness_parameter": 2.6, "bound_on_the_energy_product_kJ_per_m3": 20, "spin_magnetisation_T": 0.32, "orbital_moments_μB": {"spins along c": {"Y": -0.007, "Mn1": 0.01, "Mn2": 0.014}, "spins along a": {"Y": -0.004, "Mn1": 0.011, "Mn2": 0.017}}}, "structure": {"cell": {"a": 4.228, "c": 13.688}, "sites": [["Y", "2b", 0, 0, 0.25], ["Mn", "2a", 0, 0, 0], ["Mn", "4f", "1/3", "2/3", 0.0765], ["Ge", "4f", "1/3", "2/3", 0.6191]], "relaxed_in": "r²SCAN", "starting_structure": "a calculated one from the Alexandria database"}, "ground_state": {"method": "r²SCAN", "program": "dft", "energy_above_hull_meV_per_atom": 28, "magnetic_order": "ferrimagnetic"}, "notes_on_the_results": {"notes": ["In the calculated order, spins are opposed in all of the Mn1–Mn2 pairs at 2.66 Å and in none of the Mn2–Mn2 pairs at 3.22 Å. An element's sites are numbered as they come in the structure. The real crystal's pattern can be another.", "Spin–orbit coupling is added to the collinear state by second variation. In r²SCAN the spin moments within atomic spheres are Y −0.08, Mn1 −3.86, Mn2 3.45, Ge −0.08 μB.", "The easy axis is c. Spins at right angles to it, along a, cost 0.119 meV per magnetic atom more, so K = 0.54 MJ/m³, to within about 0.01 from the k-points and how they are summed.", "In meV per magnetic atom, the energy along a less that along c is made of +0.076 from spin–orbit coupling in second variation with smearing, −0.002 from removing the smearing and +0.045 from the dipolar fields between the atoms (without a sample's shape). Half the change in each element's spin–orbit energy is Y +0.008, Mn +0.048, Ge +0.020. That splits what two elements cause together equally between them, and would add up to the first part if second order were exact.", "Orbital moments are means over a site's atoms, projected on orthogonalised (Löwdin) atomic orbitals, in second variation, and positive where parallel to the atom's spin.", "The dipolar part is summed over the spin density of the run without spin–orbit coupling. It leaves out each atom's field on itself, taking an atom to be all the points that lie nearest to it.", "In its projected form, r²SCAN sees the spin density only along the direction that is being tested, so a tilt of the spins away from that direction has no exchange field.", "The finest k-mesh has 1,944 points. The directions' energies are summed on it by tetrahedra, which have no smearing but converge more slowly with the k-mesh. The density, the spin and orbital moments and the elements' shares have a Gaussian smearing of 0.1 eV. The PAW data and the cutoff, of 528 eV, are the defaults of the DFT code."]}, "run_times": {"this_property": ["r²SCAN single point (12 atoms, 243 k-points, spin-polarised): 25 s on 4 vCPUs (Intel Xeon).", "NumPy and SciPy, dipolar sum over the spin density: 9 s on 4 vCPUs (Intel Xeon).", "r²SCAN single point with force-theorem magnetic anisotropy, continued from the converged state (12 atoms, 243 k-points, 1,944-point k-mesh for the non-self-consistent bands, spin-polarised): 4.2 min on 4 vCPUs (Intel Xeon).", "Together these used 19 vCPU-minutes."]}}